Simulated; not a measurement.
{"formula": "YMg2", "space_group": "P6_3/mmc", "property": "plasma frequency and Fermi velocity", "method": {"name": "r²SCAN", "program": "The DFT code and BoltzTraP2 26.3.1", "known_error": "In our tests on 28 metals, its plasma frequencies missed the measured ones by 13% in the median and were mostly too high, most of all in the magnets Fe and FeSn, at 1.7 and 2.6 times the measured."}, "caution": "Some of these results are doubtful; see the notes after them.", "structure": {"cell": {"a": 6.051, "c": 9.866}, "sites": [["Y", "4f", "1/3", "2/3", 0.0652], ["Mg", "2a", 0, 0, 0], ["Mg", "6h", 0.8291, 0.6582, 0.25]], "relaxed_in": "r²SCAN", "starting_structure": "a measured one from the Crystallography Open Database"}, "values": {"plasma_frequency_eV": null, "rms_fermi_velocity_1e5_m_per_s": null, "resistivity_times_mean_free_path_1e-16_ohm_m2": null}, "ground_state": {"method": "r²SCAN", "program": "dft", "energy_above_hull_meV_per_atom": 0, "magnetic_order": "none"}, "notes_on_the_results": {"notes": ["BoltzTraP2 interpolated the bands from 910 irreducible k-points. The sums over the Fermi surface are at 300 K, without spin–orbit coupling. The plasma frequency is Drude's, unscreened. All electrons are taken to have one mean free path λ, which isn't calculated. Correlations that make electrons heavier are left out. The figures below failed a check, so they are only a guide, and aren't given as values.", "The plasma frequency is 3.30 eV in the ab plane and 2.94 along c, with a root mean square of 3.19. The root-mean-square velocity is 3.36 × 10⁵ m/s.", "The resistivity times λ is 16.0 × 10⁻¹⁶ Ω m² in the ab plane and 19.1 along c, with a harmonic mean of 16.9.", "These figures fail our check of the slopes at some points, where the interpolated ones are about 6% too shallow."]}, "run_times": {"this_property": ["r²SCAN single point with band energies (12 atoms, 196 k-points, bands at 30 k-points): 11 s on 4 vCPUs (AMD EPYC).", "r²SCAN single point with band energies, 8 runs (12 atoms, 196 k-points): from 6 s (bands at 64 k-points) to 33 s (bands at 910 k-points) on 16 vCPUs, summing to 2.6 min.", "BoltzTraP2, band interpolation and Boltzmann transport, 5 runs (12 atoms, 11 bands): from 2 s (30 irreducible k-points) to 11 s (910 irreducible k-points) on 4 vCPUs (Intel Xeon), summing to 23 s.", "Together these used 44 vCPU-minutes."]}}